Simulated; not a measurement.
{"formula": "CsCuCrTeSe2", "space_group": "P2_1/m", "property": "electric field gradients and quadrupole couplings", "method": {"name": "r²SCAN+rVV10", "program": "dft", "known_error": "In our tests on 74 crystals, none a known magnet or with a U, 83 quadrupole couplings lay typically 10% from the measured ones, but small ones can be far off, and in four salts with nearly degenerate d orbitals Fe's Mössbauer splittings were mostly 1.6 to 3 times too large."}, "notes": ["The gradients are for atoms at rest. Vzz is the tensor's principal value of largest size. A coupling is the size of eQVzz/h, for the isotope's tabulated quadrupole moment Q (Stone, IAEA, INDC(NDS)-0833, 2021). A site's number counts its element's sites in the structure's order.", "Spin–orbit coupling is left out, which can move the gradients at and beside Te. In our tests it moved some heavy elements' by next to nothing, and Bi's in Bi₂Se₃ by over half.", "The gradients are those of the magnetic state, whose order, uneven filling of the orbitals or slight distortion can give a site a gradient or an asymmetry that the structure's symmetry forbids. Where it makes a site's atoms differ, the largest is given. An NQR line leaves out the hyperfine field of that order, which would split it.", "The remaining notes are on the crystal's structure and ground state.", "Without a U, r²SCAN+rVV10 can turn an insulating sulfide or selenide with moments into a metal, as r²SCAN did GaV₄S₈ in our tests, though most such metals had no gap in HSE06 either.", "r²SCAN+rVV10 can give a metal moments that are too large, or that the real one lacks, and can choose the wrong order."], "caution": "The crystal's structure or ground state is in some doubt; see the notes after the results.", "structure": {"cell": {"a": 9.128, "b": 3.766, "c": 10.28, "beta": 115.37}, "sites": [["Cs", "2e", 0.009, 0.25, 0.2344], ["Cu", "2e", 0.5301, 0.25, 0.601], ["Cr", "2e", 0.473, 0.25, 0.1431], ["Te", "2e", 0.681, 0.25, 0.4372], ["Se", "2e", 0.3481, 0.25, 0.8731], ["Se", "2e", 0.7121, 0.25, 0.8495]], "relaxed_in": "r²SCAN+rVV10", "starting_structure": "a calculated one from the Open Quantum Materials Database"}, "values": {"sites": {"Cs": {"Vzz_1e21_V_per_m2": -9.83, "asymmetry": 0.66, "isotope": "133Cs", "quadrupole_coupling_size_MHz": 0.815, "highest_NQR_line_MHz": 0.167}, "Cu": {"Vzz_1e21_V_per_m2": -3.87, "asymmetry": 0.36, "Vzz_axis": "towards a neighbouring Se", "isotope": "63Cu", "quadrupole_coupling_size_MHz": 20.6, "highest_NQR_line_MHz": 10.5}, "Cr": {"Vzz_1e21_V_per_m2": 1.68, "asymmetry": 0.31, "isotope": "53Cr", "quadrupole_coupling_size_MHz": 6.08, "highest_NQR_line_MHz": 3.09}, "Te": {"Vzz_1e21_V_per_m2": -21.8, "asymmetry": 0.73}, "Se1": {"Vzz_1e21_V_per_m2": -9.99, "asymmetry": 0.5}, "Se2": {"Vzz_1e21_V_per_m2": -5.55, "asymmetry": 0.42}}}, "ground_state": {"method": "r²SCAN+rVV10", "program": "dft", "energy_above_hull_meV_per_atom": 24, "magnetic_order": "ferromagnetic", "kind_of_order_is_decided_in_this_method": false}, "notes_on_the_results": {"notes": ["By Löwdin's projections, Cu's d orbitals hold 9.74 electrons, and dxy + dx²−y² − (dxz + dyz)/2 − dz² is −0.02, with z along the axis of Vzz. These counts move charge from anions to cations, so they compare only between sites with like neighbours, and to about 0.03 electron. A positive imbalance makes Vzz more positive, but uneven p orbitals, which aren't counted, often outweigh it.", "At Cs, Cr, Te, Se1 and Se2, a coarser mesh of k-points may change the gradient by up to a quarter, or by 0.04 × 10²¹ V/m² where it is small.", "The remaining notes are on the crystal's structure and ground state.", "The magnetic order is undecided, since the lowest states are too close to rank with confidence."]}, "run_times": {"this_property": ["r²SCAN+rVV10 single point with electric field gradients, 2 runs (12 atoms, spin-polarised): 90 s (616 k-points) and 2.1 min (280 k-points) on 16 vCPUs.", "r²SCAN+rVV10 single point (12 atoms, 280 k-points, spin-polarised): 1.7 min on 16 vCPUs (Intel Xeon).", "Together these used 85 vCPU-minutes."]}}